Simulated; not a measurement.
{"formula": "Mg5Ni", "space_group": "Pmma", "property": "Bader charges", "method": {"name": "r²SCAN, with Bader's analysis of the density", "program": "our DFT code", "known_error": "In our tests on over 100 crystals, our DFT code's and VASP's mean charges of an element differed by 0.01 e in the median, and by about 0.3 e at most, in perchlorates, where our DFT code's match a calculation with all the electrons."}, "notes": ["Sites are numbered by element in the order of the structure's list, and are given only where an element's atoms differ by 0.05 e or more.", "A Bader charge is not an oxidation state: in a salt it's usually smaller, and in an alloy it also counts how the atoms share the space.", "Our own script averages the atoms' charges, and gives any maximum of the density on a bond between two like atoms of a non-metal or metalloid to those atoms.", "Electrons between the atoms, as in an electride, count as an atom's unless the density has a maximum there."], "values": {"mean_charges_e": {"Mg": 0.91, "Ni": -4.56}, "charges_of_unlike_sites_e": {"Mg1": 1.15, "Mg2": 0.43, "Mg3": 0.97, "Mg4": 1.01}, "mean_basin_volumes_Å3": {"Mg": 13.5, "Ni": 51.5}}, "structure": {"cell": {"a": 9.335, "b": 3.275, "c": 7.79}, "sites": [["Mg", "2a", 0, 0, 0], ["Mg", "2e", 0.25, 0, 0.4313], ["Mg", "2f", 0.25, 0.5, 0.0859], ["Mg", "4j", 0.0631, 0.5, 0.6848], ["Ni", "2e", 0.25, 0, 0.8214]], "relaxed_in": "r²SCAN", "starting_structure": "a calculated one from the Alexandria database"}, "ground_state": {"method": "r²SCAN", "program": "our DFT code", "energy_above_hull_meV_per_atom": 58, "magnetic_order": "none"}, "notes_on_the_results": {"notes": ["The remaining notes are on the crystal's structure and ground state.", "Another structure of this formula, one from Alexandria in space group C2/m, lies 18 meV per atom below the crystal."]}, "run_times": {"this_property": ["Our DFT code, r²SCAN single point with Bader charges (12 atoms, 400 k-points): 16 s on 16 vCPUs (Intel Xeon)."]}}